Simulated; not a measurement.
{"formula": "K3CeP2S8", "space_group": "P2_1/c", "property": "orbital make-up of the electronic states", "method": {"name": "r²SCAN+rVV10, with Löwdin's projections of the states", "program": "our DFT code", "known_error": "In our tests on 61 crystals, our DFT code and VASP agreed within 0.05 eV on a centre and 1 point on a share nine times in ten, but another choice of orbitals often changes a share by 10 to 60% of itself, and typically moves a centre by 0.1 eV, or by 0.3 for an early metal's d and 0.7 for a metal's p."}, "notes": ["Our DFT code projects the states on free atoms' orbitals, made orthogonal by Löwdin's method, and our own script averages over energy, so counts and shares are approximate.", "A shell's centre is the mean energy of the middle 80% of its filled states, over all its element's atoms, and its marks are the means around their 10% and 90% points. Its count includes its share of the bonds, so a formally empty shell has one too.", "Energies are from the valence-band top, and states are counted down to −12 eV, or −17 for K 3p, Ce 5d, P 3p and S 3p. A shell may have gaps between its marks, so its centre is a mean and needn't be a level. Weight in a distant band can pull a mark far out, and the centre too.", "The shares of the highest filled and the lowest empty state are means over any states that are degenerate with them. Those within 0.3 eV can differ, since a flatter band nearby can outweigh that state.", "The rest of the states lies in shells that aren't named, such as most elements' outer s, or in no orbital, as between the atoms. Most metals' empty p shells aren't projected on, so their neighbours' counts and shares take in part of that weight.", "The d shell of Ce is wide enough to take in part of the neighbours' states, so its weight in the filled states can be too high.", "These states are calculated without spin–orbit coupling, which would split Ce 4f.", "The remaining notes are on the crystal's structure and ground state.", "r²SCAN leaves the 4f electron of trivalent Ce at the Fermi level, which can make an insulator a metal. A partly filled 4f shell has several states in r²SCAN, and a calculation can end in one that is up to 0.1 eV per atom above the lowest.", "r²SCAN+rVV10 can choose the wrong magnetic order, or give one to a crystal that really has none."], "caution": "The crystal's structure or ground state is in some doubt; see the notes after the results.", "structure": {"cell": {"a": 9.058, "b": 16.939, "c": 9.397, "beta": 91.15}, "sites": [["K", "4e", 0.1151, 0.2102, 0.3684], ["K", "4e", 0.2293, 0.026, 0.9827], ["K", "4e", 0.3834, 0.7034, 0.6277], ["Ce", "4e", 0.2763, 0.5137, 0.0323], ["P", "4e", 0.0242, 0.6002, 0.775], ["P", "4e", 0.4906, 0.1051, 0.2508], ["S", "4e", 0.04, 0.02, 0.3146], ["S", "4e", 0.0648, 0.6282, 0.5719], ["S", "4e", 0.165, 0.6589, 0.9105], ["S", "4e", 0.1886, 0.1301, 0.6787], ["S", "4e", 0.2901, 0.622, 0.2805], ["S", "4e", 0.3665, 0.1749, 0.1253], ["S", "4e", 0.454, 0.5154, 0.7448], ["S", "4e", 0.4573, 0.1284, 0.463]], "relaxed_in": "r²SCAN+rVV10", "starting_structure": "a measured one from the Crystallography Open Database"}, "values": {"filled_shells": {"K 3p": {"electrons_per_atom": 6.0, "centre_eV": -14.02, "lower_mark_eV": -14.3, "upper_mark_eV": -13.4}, "Ce 5d": {"electrons_per_atom": 1.7, "centre_eV": null, "lower_mark_eV": null, "upper_mark_eV": -1.8}, "Ce 4f": {"electrons_per_atom": 1.2, "centre_eV": -0.21, "lower_mark_eV": -2.2, "upper_mark_eV": 0.0}, "P 3p": {"electrons_per_atom": 2.8, "centre_eV": null, "lower_mark_eV": null, "upper_mark_eV": -5.4}, "S 3p": {"electrons_per_atom": 4.7, "centre_eV": -3.14, "lower_mark_eV": -6.4, "upper_mark_eV": -1.6}}, "shares_within_0.3_eV_of_the_valence_band_top_percent": {"Ce 4f": 96, "S 3p": 2, "Ce 5d": 1, "the rest": 1}, "shares_within_0.3_eV_of_the_conduction_band_bottom_percent": {"Ce 4f": 96, "S 3p": 2, "Ce 5d": 1, "the rest": 1}, "shares_of_the_highest_filled_state_percent": {"Ce 4f": 97, "S 3p": 2, "Ce 5d": 1, "the rest": 1}, "shares_of_the_lowest_empty_state_percent": {"Ce 4f": 92, "Ce 5d": 3, "S 3p": 2, "the rest": 2}, "other_spins_edge_below_the_valence_band_top_eV": 1.17, "other_spins_edge_above_the_conduction_band_bottom_eV": 0.58, "top_and_bottom_have_opposite_spins": false}, "ground_state": {"method": "r²SCAN+rVV10", "program": "our DFT code", "energy_above_hull_meV_per_atom": 0, "magnetic_order": "ferromagnetic", "kind_of_order_is_decided_in_this_method": false}, "notes_on_the_results": {"notes": ["Part of Ce 5d lies far down, among the s bands, which pull its lower mark down to −12.6 eV, and can pull its centre too, which comes out at −4.25 eV, so neither is given as a value.", "Part of P 3p lies far down, among the s bands, which pull its lower mark down to −13.8 eV, and can pull its centre too, which comes out at −8.58 eV, so neither is given as a value.", "The highest energy at which K 3p holds most of the states is −13.66 eV, with no empty range between that and the next filled states.", "The remaining notes are on the crystal's structure and ground state.", "The magnetic order is undecided, since the lowest states are too close to rank with confidence.", "Beside the open 4f shell of trivalent Ce, the gap in r²SCAN+rVV10 usually opens at the 4f levels, and one of this size was typically a third of HSE06's in our tests."]}, "run_times": {"this_property": ["Our DFT code, r²SCAN+rVV10 single point with density of states (56 atoms, 36 k-points, 144-point k-mesh for the density of states, spin-polarised): 21 min on 16 vCPUs (AMD EPYC)."]}}